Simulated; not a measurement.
{"formula": "SrYAgSn", "space_group": "F-43m", "property": "relaxed structure and formation energy", "method": {"name": "r²SCAN", "program": "dft", "known_error": "On alloys and other crystals with few anions or none in our tests, it missed measured formation enthalpies by 0.05 eV per atom and volumes by 1.5% on average. Its competing phases and elements may have used any of our builds. Put on one zero, their energies agreed within 0.13 meV per atom in nine of ten, but about one magnetic run in fifty ended in another state."}, "notes": ["A learned potential took the relaxation's first steps, and DFT finished it. No distortion of lower symmetry was looked for, except any that an order of spins or orbitals brings, so the crystal may be unstable against one.", "The values with spin–orbit coupling rest on a further run, with no atom moved. All the others leave it out.", "The hull is built from a list of measured and predicted phases of these elements, in the same method. Most of those were relaxed by a learned potential and then loosely by DFT, which in a few left the potential's cell as it was.", "In our tests the cohesive energies of 22 transition metals missed by 0.4 eV per atom on average, and a compound carries its elements' errors in proportion.", "The states at the Fermi level are averaged over about 0.1 eV.", "Our list of phases has no other structure of this formula, so none was compared.", "r²SCAN puts grey tin, the reference for Sn, about 0.1 eV per atom too far below white tin, the metal (against the real difference in Mehl et al., arXiv:2010.07168). So a metal's formation energy can be about 0.1 eV too high for each Sn atom, as our fit to measured intermetallics also finds, with a wide scatter. That changes its energy above the hull only where elemental Sn is a competing phase."], "values": {"formation_energy_eV_per_atom": -0.523, "energy_above_hull_meV_per_atom": 117, "cohesive_energy_eV_per_atom": 3.53, "band_gap_eV": 0.0, "states_at_fermi_level_per_eV_per_atom": 0.39, "unenhanced_sommerfeld_coefficient_mJ_per_K2_per_mol_of_atoms": 0.93, "density_g_per_cm3": 6.01, "volume_Å3_per_atom": 27.86, "magnetic_order": "none", "formation_energy_with_spin_orbit_eV_per_atom": -0.524, "band_gap_with_spin_orbit_eV": 0.0, "states_at_fermi_level_with_spin_orbit_per_eV_per_atom": 0.37, "dimensions_of_bonding": 3, "is_polar": false, "nearest_neighbours_Å": {"Sr–Ag": 3.31, "Sr–Sn": 3.31, "Y–Ag": 3.31}, "neighbours": {"Sr": "4 Ag at 3.31 Å, 4 Sn at 3.31 Å and 6 Y at 3.82 Å", "Y": "4 Ag at 3.31 Å, 4 Sn at 3.31 Å and 6 Sr at 3.82 Å", "Ag": "4 Sr at 3.31 Å and 4 Y at 3.31 Å", "Sn": "4 Sr at 3.31 Å and 4 Y at 3.31 Å"}, "shortest_distances_of_other_pairs_Å": {"Ag–Sn": 3.82}, "lowest_mixture_of_other_formulas": [{"formula": "SrAg2", "space_group": "Imma", "share_of_atoms": 0.375, "formation_energy_eV_per_atom": -0.287, "structure_is_from": "the Materials Project"}, {"formula": "Sr2Y3Sn4", "space_group": "P2_1/c", "share_of_atoms": 0.281, "formation_energy_eV_per_atom": -0.874, "structure_is_by_analogy": true}, {"formula": "Y5Sn3", "space_group": "P6_3/mcm", "share_of_atoms": 0.25, "formation_energy_eV_per_atom": -0.866, "structure_is_from": "the Materials Project"}, {"formula": "Sr2Sn", "space_group": "Pnma", "share_of_atoms": 0.094, "formation_energy_eV_per_atom": -0.753, "structure_is_from": "the Materials Project"}], "energy_above_that_mixture_meV_per_atom": 117}, "structure": {"cell": {"a": 7.639}, "sites": [["Sr", "4a", 0, 0, 0], ["Y", "4b", 0.5, 0.5, 0.5], ["Ag", "4c", 0.25, 0.25, 0.25], ["Sn", "4d", 0.75, 0.75, 0.75]], "relaxed_in": "r²SCAN", "before_relaxation": {"source": "a calculated one from the Alexandria database", "space_group": "F-43m", "cell": {"a": 7.675}, "sites": [["Sr", "4a", 0, 0, 0], ["Y", "4b", 0.5, 0.5, 0.5], ["Ag", "4c", 0.25, 0.25, 0.25], ["Sn", "4d", 0.75, 0.75, 0.75]]}}, "notes_on_the_results": {"notes": ["The formation energy is relative to fcc Sr (ferromagnetic in r²SCAN, unlike the real metal; the moments lower that metal by about 8 meV per Sr atom), hcp Y (ferromagnetic in r²SCAN, unlike the real metal; the moments lower that metal by about 40 meV per Y atom), fcc Ag and grey Sn.", "No lower state came from starting with parallel spins."]}, "run_times": {"relaxation_and_ground_state": ["The learned potential PET-MAD, first guess at the structure, which DFT may not use (4 atoms): 12 s on 4 vCPUs (AMD EPYC).", "r²SCAN single point, 4 runs (4 atoms): from 4 s (7×7×7 k-mesh, light settings) to 9 s (7×7×7 k-mesh, spin-polarised, light settings) on 4 vCPUs (AMD EPYC), summing to 27 s.", "r²SCAN relaxation, 2 runs (4 atoms): 11 s (7×7×7 k-mesh, 4 steps) and 19 s (12×12×12 k-mesh, 3 steps) on 4 vCPUs (AMD EPYC).", "r²SCAN single point with band energies (4 atoms, 432 k-points, bands at 72 k-points): 11 s on 4 vCPUs (AMD EPYC).", "r²SCAN single point with density of states (4 atoms, 11×11×11 k-mesh): 7 s on 4 vCPUs (AMD EPYC).", "r²SCAN+SOC single point with density of states (4 atoms, 11×11×11 k-mesh): 18 s on 16 vCPUs (Intel Xeon).", "Together these used 11 vCPU-minutes."]}}